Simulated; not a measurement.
{"material": "amorphous SiO₂/largely crystalline HfO₂ with an oxide layer of 75% P and 25% Al", "family": "dipole layers between amorphous silica and largely crystalline hafnia", "design": {"dopant": "P", "codopant": "Al", "share": 25}, "added_cations_1e14_per_cm2": {"Al": 1.81, "P": 5.44}, "method": "Learned potentials made this structure. NEP89 quenched the two films, and PET-MAD relaxed them, and then, with every mass set to 25 u, melted the middle of the stack at 5000 K, held it at 3200 K for 4.5 ps, cooled it to 1400 K in 9 ps and then to 100 K, and relaxed it. r²SCAN at 500 eV (PAW, Γ point, dipole correction) then relaxed it for up to 12 steps, towards 0.12 eV/Å. Atoms tagged 0 stayed where the potentials put them, and those tagged 2 moved as one body. The undoped stacks' and crystalline oxides' values were calculated beforehand in the DFT code, with the same PAW files. A threshold shift is the vacuum step of a blank, which is the same stack with a layer of HfO₂, less this stack's. In trials with P alone, no chain of bonds joined the silica to the hafnia in 3 of 16 cells. The shift of such a cell is that of two separate faces with the oxide between them, and not of a bonded gate stack.", "check_against_measurements": "This method missed its check: for six elements, differences between mean shifts were 0.32 V off, where 0.25 was allowed and predicting no change gives 0.44. That supports a large change's direction, and not its size. The other quantities are unchecked. Measured with Al alone, in other stacks: +40 mV for each 10¹⁴/cm² (Suarez-Segovia et al., IEEE Electron Device Letters), and +0.12 V for 0.56 nm of its oxide (Zheng et al., IEEE Transactions on Electron Devices, 2022). No measured shift was compared for P.", "limits": "There is no silicon channel, gate metal or fixed charge, and the layer was put at the interface by hand. The potentials have no explicit long-range electrostatics. PET-MAD's energies favour large dipoles more than r²SCAN's do, so it probably exaggerates differences between layers. The slab's free faces can set its gap. The melt's height is fixed by an assumed volume for each oxide, which the added thickness mostly repeats.", "note": "This is one small glass. Its step scatters from glass to glass by 0.6 to 1.2 V, depending on the layer, so only the mean of many is a prediction. A state's shares are as the DFT code divides it among the atoms, and another division would give other shares.", "zero_of_the_shifts": "The blank only adds HfO₂ to HfO₂, which should shift nothing, yet its vacuum step lies 0.26 ± 0.05 V from that of the stack with no layer, for an unknown cause. So the zero of these shifts is unsure by about that much, and those from the blank were mostly more negative than the measured ones.", "threshold_shift_of_all_cells_V": {"mean": -0.291, "standard_error": 0.093, "cells": 126, "mean_from_the_stack_with_no_layer": -0.027}, "r2SCAN": {"vacuum_step_hafnia_less_silica_eV": -0.823, "slab_gap_eV": 4.383, "highest_filled_state_shares": {"O": 0.95, "Si": 0.0, "Hf": 0.05, "P": 0.0, "Al": 0.0}, "lowest_empty_state_shares": {"O": 0.38, "Si": 0.0, "Hf": 0.62, "P": 0.0, "Al": 0.0}, "threshold_shift_V": -0.528, "largest_force_left_eV_per_angstrom": 0.807, "dopants": {"Al": {"effective_coordination_number": 4.21, "oxygen_bond_angstrom": 1.798, "share_of_its_oxygens_on_Si": 0.11, "share_of_its_oxygens_on_Hf": 0.67}, "P": {"effective_coordination_number": 3.92, "oxygen_bond_angstrom": 1.538, "share_of_its_oxygens_on_Si": 0.13, "share_of_its_oxygens_on_Hf": 0.7}}, "Si_O_Si_bridges": 46, "oxygens_on_one_Si": 4, "O_O_bonds": 0}, "structure_from_the_learned_potentials": {"cell_angstrom": [10.5, 10.5, 30.0], "elements": "O O O O Si O O Si O Si O Si O O O O O Si Si O O Si Si Si O Si O O O Si O O O Si Si O O O Si O Si O O Si O Si O O Si O O O O O Si O O O O O O Si O Si Si O O O Si O O Si O O Hf O O O O O Hf O Hf Hf O O O Hf Hf O Hf Hf O O Hf Hf O O O O O O O O O Hf O O Hf Hf O O O O O O O Hf O O O Hf Hf Hf O Hf Hf O O O Hf O O O Hf O O O Hf O Hf O Hf O O P P O O O O P O O O O P O P O O Al O O O O P Al O O", "tags": "11101010110011101010101001111111010100000111000000000001100111001111000111221212221211212222211111112212122121221211212111211122221221122111212211111111111111111111111111", "positions_angstrom": [[2.58, 5.908, 11.49], [7.779, 8.296, 9.833], [9.852, 2.405, 12.226], [5.884, 2.443, 5.626], [0.196, 0.168, 10.677], [0.564, 1.267, 5.541], [7.15, 1.991, 12.01], [8.22, 1.629, 8.426], [8.836, 6.047, 9.495], [4.173, 5.594, 11.423], [4.979, 0.571, 7.391], [3.121, 4.092, 7.808], [6.581, 9.989, 11.599], [0.681, 9.396, 9.848], [4.78, 6.034, 12.877], [8.508, 2.124, 5.386], [9.082, 10.441, 10.757], [9.2, 8.319, 6.003], [1.56, 8.298, 9.121], [8.0, 7.351, 5.397], [5.679, 1.081, 9.853], [5.835, 0.018, 8.644], [7.966, 9.329, 11.062], [1.862, 1.843, 8.903], [3.276, 1.653, 5.757], [4.437, 7.758, 9.205], [8.517, 2.227, 9.859], [2.843, 5.004, 9.149], [0.371, 4.686, 10.564], [1.692, 5.557, 10.183], [8.33, 4.277, 11.339], [0.994, 6.872, 9.6], [7.012, 6.582, 7.674], [9.397, 5.346, 10.829], [3.934, 6.487, 6.296], [3.066, 8.46, 9.683], [9.583, 1.3, 7.623], [5.411, 6.386, 5.601], [4.66, 1.943, 6.575], [0.157, 7.94, 5.354], [6.974, 6.236, 6.073], [0.846, 0.337, 12.148], [3.115, 2.026, 9.912], [8.49, 2.67, 11.412], [1.915, 0.639, 7.811], [9.534, 1.0, 6.019], [1.792, 3.168, 7.94], [2.84, 7.321, 5.436], [8.152, 7.243, 8.634], [7.395, 0.229, 8.238], [2.162, 9.77, 5.55], [4.149, 7.168, 7.737], [7.429, 4.682, 5.754], [3.195, 5.057, 6.521], [1.643, 8.293, 5.933], [4.565, 1.46, 12.086], [4.866, 6.595, 10.289], [9.048, 9.944, 5.752], [7.467, 2.858, 7.668], [9.564, 6.361, 12.163], [4.312, 3.974, 11.286], [5.99, 1.022, 11.445], [4.41, 3.12, 7.665], [1.981, 0.748, 6.166], [3.514, 2.534, 11.42], [0.597, 1.504, 9.843], [5.468, 8.995, 8.997], [2.131, 2.654, 12.246], [7.337, 3.072, 6.06], [9.196, 7.953, 7.606], [1.437, 8.235, 7.53], [0.795, 1.856, 12.818], [5.801, 0.584, 18.918], [9.25, 7.94, 18.964], [2.206, 0.47, 24.218], [0.454, 6.869, 24.643], [0.715, 2.024, 17.577], [2.209, 9.717, 22.634], [7.4, 3.183, 21.04], [5.707, 9.724, 22.631], [9.205, 0.472, 24.216], [5.706, 7.197, 22.831], [9.302, 9.133, 20.451], [5.706, 0.474, 24.215], [4.947, 6.183, 20.023], [8.499, 6.247, 16.827], [5.706, 1.947, 22.825], [10.275, 1.452, 19.11], [7.457, 8.311, 23.114], [7.457, 4.429, 24.588], [5.706, 5.724, 24.219], [0.458, 3.057, 23.116], [3.957, 4.428, 24.591], [0.497, 2.906, 20.569], [5.602, 8.017, 19.906], [9.231, 4.345, 20.394], [8.06, 9.697, 15.979], [0.557, 6.265, 16.662], [4.341, 8.908, 18.544], [6.78, 1.33, 16.373], [0.456, 4.427, 24.588], [9.207, 7.192, 22.822], [8.677, 0.564, 20.435], [7.459, 6.871, 24.641], [7.34, 8.414, 20.908], [7.457, 3.061, 23.114], [2.206, 7.19, 22.828], [0.675, 8.294, 21.116], [3.955, 8.309, 23.118], [7.186, 7.864, 16.113], [7.457, 9.679, 24.589], [0.455, 9.676, 24.585], [7.615, 5.528, 19.937], [2.206, 1.94, 22.827], [2.593, 1.012, 19.94], [6.726, 7.517, 18.122], [3.954, 6.87, 24.646], [5.781, 4.432, 20.381], [9.207, 1.943, 22.827], [2.058, 7.704, 19.185], [4.025, 3.397, 20.929], [1.836, 6.406, 20.74], [3.956, 3.06, 23.116], [5.092, 1.692, 17.407], [6.084, 6.684, 14.889], [2.239, 9.592, 20.326], [2.206, 5.72, 24.22], [5.706, 4.475, 22.633], [3.956, 1.62, 24.642], [3.958, 9.678, 24.592], [2.473, 3.001, 19.788], [7.455, 1.621, 24.64], [9.204, 9.72, 22.631], [3.852, 8.445, 21.019], [7.3, 1.667, 19.549], [9.207, 4.469, 22.63], [0.456, 1.618, 24.646], [0.125, 5.704, 20.911], [2.294, 6.538, 17.582], [3.036, 8.183, 16.605], [9.206, 5.723, 24.214], [3.625, 5.217, 16.824], [0.457, 8.306, 23.113], [2.208, 4.469, 22.635], [9.772, 5.244, 18.5], [6.12, 5.773, 13.654], [3.282, 3.735, 16.533], [8.53, 0.606, 17.987], [8.699, 7.28, 14.464], [5.427, 8.863, 16.233], [7.12, 6.598, 12.62], [8.53, 7.175, 12.991], [8.839, 2.909, 19.001], [0.424, 10.1, 19.505], [2.239, 5.098, 19.234], [1.903, 3.665, 15.961], [8.182, 0.67, 16.463], [3.829, 0.141, 16.851], [4.16, 9.158, 17.026], [8.582, 8.583, 12.377], [0.812, 1.932, 14.378], [0.304, 2.563, 15.918], [9.229, 1.469, 15.755], [4.43, 3.009, 15.852], [6.527, 4.389, 13.808], [3.342, 2.94, 17.945], [9.818, 5.385, 16.959], [8.213, 6.62, 18.655], [5.928, 3.187, 18.796], [9.802, 4.129, 16.149]]}, "structure_after_r2SCAN": {"cell_angstrom": [10.5, 10.5, 30.0], "elements": "O O O O Si O O Si O Si O Si O O O O O Si Si O O Si Si Si O Si O O O Si O O O Si Si O O O Si O Si O O Si O Si O O Si O O O O O Si O O O O O O Si O Si Si O O O Si O O Si O O Hf O O O O O Hf O Hf Hf O O O Hf Hf O Hf Hf O O Hf Hf O O O O O O O O O Hf O O Hf Hf O O O O O O O Hf O O O Hf Hf Hf O Hf Hf O O O Hf O O O Hf O O O Hf O Hf O Hf O O P P O O O O P O O O O P O P O O Al O O O O P Al O O", "tags": "11101010110011101010101001111111010100000111000000000001100111001111000111221212221211212222211111112212122121221211212111211122221221122111212211111111111111111111111111", "positions_angstrom": [[2.58, 5.862, 11.476], [7.804, 8.258, 9.87], [9.889, 2.351, 12.274], [5.884, 2.443, 5.626], [0.211, 0.144, 10.68], [0.564, 1.267, 5.541], [7.192, 1.93, 12.016], [8.22, 1.629, 8.426], [8.838, 5.997, 9.428], [4.171, 5.553, 11.365], [4.979, 0.571, 7.391], [3.121, 4.092, 7.808], [6.576, 9.95, 11.605], [0.666, 9.38, 9.827], [4.793, 5.949, 12.818], [8.508, 2.124, 5.386], [9.112, 10.371, 10.872], [9.2, 8.319, 6.003], [1.563, 8.289, 9.119], [8.0, 7.351, 5.397], [5.699, 1.07, 9.864], [5.835, 0.018, 8.644], [7.971, 9.269, 11.13], [1.862, 1.843, 8.903], [3.276, 1.653, 5.757], [4.437, 7.762, 9.199], [8.552, 2.154, 9.877], [2.857, 5.007, 9.136], [0.388, 4.628, 10.477], [1.695, 5.538, 10.162], [8.376, 4.213, 11.303], [1.004, 6.862, 9.6], [7.012, 6.582, 7.674], [9.416, 5.284, 10.745], [3.934, 6.487, 6.296], [3.068, 8.466, 9.68], [9.583, 1.3, 7.623], [5.411, 6.386, 5.601], [4.66, 1.943, 6.575], [0.157, 7.94, 5.354], [6.974, 6.236, 6.073], [0.93, 0.314, 12.116], [3.133, 1.98, 9.888], [8.532, 2.61, 11.432], [1.915, 0.639, 7.811], [9.534, 1.0, 6.019], [1.792, 3.168, 7.94], [2.84, 7.321, 5.436], [8.152, 7.243, 8.634], [7.395, 0.229, 8.238], [2.162, 9.77, 5.55], [4.149, 7.168, 7.737], [7.429, 4.682, 5.754], [3.195, 5.057, 6.521], [1.643, 8.293, 5.933], [4.578, 1.442, 12.078], [4.861, 6.586, 10.263], [9.048, 9.944, 5.752], [7.467, 2.858, 7.668], [9.599, 6.334, 12.036], [4.331, 3.941, 11.194], [6.009, 0.99, 11.457], [4.41, 3.12, 7.665], [1.981, 0.748, 6.166], [3.543, 2.509, 11.385], [0.596, 1.487, 9.841], [5.479, 8.99, 8.992], [2.152, 2.669, 12.189], [7.337, 3.072, 6.06], [9.196, 7.953, 7.606], [1.437, 8.235, 7.53], [0.871, 1.819, 12.801], [5.941, -0.121, 18.615], [9.098, 7.309, 18.637], [2.243, -0.343, 24.017], [0.491, 6.056, 24.441], [0.846, 1.449, 17.447], [2.246, 8.904, 22.432], [7.463, 2.382, 20.837], [5.744, 8.911, 22.429], [9.242, -0.342, 24.015], [5.744, 6.384, 22.63], [9.35, 8.361, 20.211], [5.743, -0.339, 24.013], [4.947, 5.378, 19.946], [8.392, 5.58, 16.665], [5.743, 1.134, 22.623], [10.479, 0.687, 18.974], [7.494, 7.498, 22.913], [7.494, 3.615, 24.386], [5.743, 4.91, 24.018], [0.495, 2.243, 22.915], [3.994, 3.615, 24.389], [0.547, 2.19, 20.481], [5.581, 7.226, 19.821], [9.325, 3.63, 20.247], [8.116, 9.144, 15.751], [0.462, 5.75, 16.514], [4.204, 8.352, 18.582], [6.904, 0.804, 16.141], [0.493, 3.613, 24.386], [9.244, 6.379, 22.62], [8.82, -0.203, 20.187], [7.496, 6.058, 24.44], [7.378, 7.614, 20.722], [7.494, 2.248, 22.912], [2.243, 6.376, 22.627], [0.736, 7.549, 20.874], [3.992, 7.496, 22.917], [7.256, 7.355, 16.138], [7.494, 8.866, 24.388], [0.492, 8.863, 24.383], [7.632, 4.774, 19.842], [2.243, 1.126, 22.625], [2.359, 0.3, 19.7], [6.611, 6.762, 18.077], [3.991, 6.056, 24.445], [5.843, 3.638, 20.203], [9.244, 1.129, 22.625], [2.06, 6.874, 18.883], [4.101, 2.55, 20.728], [1.947, 5.698, 20.525], [3.993, 2.247, 22.914], [5.183, 1.006, 17.196], [6.113, 6.393, 14.822], [2.271, 8.789, 19.961], [2.243, 4.907, 24.018], [5.743, 3.662, 22.431], [3.993, 0.806, 24.441], [3.995, 8.865, 24.39], [2.497, 2.318, 19.656], [7.492, 0.808, 24.438], [9.241, 8.907, 22.43], [3.743, 7.525, 20.844], [7.458, 0.96, 19.296], [9.244, 3.656, 22.429], [0.493, 0.805, 24.444], [0.23, 4.971, 20.748], [2.337, 5.693, 17.305], [3.194, 7.437, 16.503], [9.243, 4.909, 24.012], [4.092, 4.616, 16.97], [0.494, 7.493, 22.912], [2.246, 3.655, 22.434], [9.706, 4.658, 18.356], [6.128, 5.562, 13.54], [3.5, 3.23, 16.578], [8.671, 0.001, 17.733], [8.753, 6.923, 14.414], [5.538, 8.394, 16.385], [7.153, 6.393, 12.548], [8.54, 7.005, 12.953], [9.033, 2.19, 18.858], [0.455, 9.242, 19.145], [2.26, 4.321, 19.039], [2.042, 3.593, 16.237], [8.283, 0.1, 16.236], [3.761, -0.509, 16.768], [4.155, 8.53, 17.017], [8.486, 8.466, 12.465], [1.024, 1.836, 14.362], [0.26, 2.043, 15.893], [9.357, 0.862, 15.505], [4.388, 2.391, 15.675], [6.456, 4.153, 13.626], [3.508, 2.26, 17.87], [9.77, 4.835, 16.818], [8.134, 5.883, 18.547], [6.066, 2.459, 18.566], [9.787, 3.553, 16.041]]}, "run_times": ["melt and quench of 2 cells with the learned potential PET-MAD, 64 runs (170 atoms): 2,314 to 6,516 s each on 4 vCPUs (AMD EPYC, Intel Xeon).", "r²SCAN relaxation, 128 runs (170 atoms): 113 to 1,440 s each on 16 vCPUs (AMD EPYC, Intel Xeon).", "HSE06 single point, 3 runs (170 atoms): 576 to 967 s each on 16 vCPUs (AMD EPYC, Intel Xeon)."]}